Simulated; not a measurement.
{"formula": "NbCoB", "space_group": "P-62m", "property": "magnetic moments under pressure", "method": {"name": "r²SCAN, from cells of slightly less and more volume with the shape and atoms relaxed, at 0 K", "program": "dft", "known_error": "In our tests of r²SCAN on three strongly magnetic metals, the net moment's fall with pressure was within 12% of the measured one in two of them, but three times too small in YFe₂, and in 29 crystals whose d ln m/d ln V was 1 or more, another meta-GGA found no magnetic order in half, and typically differed by a factor of two in the rest."}, "notes": ["The remaining notes are on the crystal's structure and ground state.", "r²SCAN puts the magnetic metals Cr, Fe and Co too low in energy beside many of their compounds, so one that has been made can seem unstable, most of all where that element is among its competing phases.", "r²SCAN can give a metal moments that are too large, or that the real one lacks, and can choose the wrong order."], "caution": "The crystal's structure or ground state is in some doubt; see the notes after the results.", "structure": {"cell": {"a": 5.972, "c": 3.204}, "sites": [["Nb", "3f", 0.4106, 0, 0], ["Co", "3g", 0.7566, 0, 0.5], ["B", "1a", 0, 0, 0], ["B", "2d", "1/3", "2/3", 0.5]], "relaxed_in": "r²SCAN", "starting_structure": "a guess, made by putting other elements into another crystal's structure, and relaxing or resizing it with learned potentials"}, "values": {"log_moment_slope_with_log_volume": 1.41, "hydrostatic_bulk_modulus_GPa": 263}, "ground_state": {"method": "r²SCAN", "program": "dft", "energy_above_hull_meV_per_atom": 9, "magnetic_order": "antiferromagnetic"}, "notes_on_the_results": {"notes": ["With 2% less and more volume (steps of 0.02 in ln V), and the shape and atoms relaxed, in the same magnetic order, the pressure changes by +5.50 and −5.04 GPa, which is a bulk modulus of 263 GPa. Each 1% of volume changes a by 0.35% and c by 0.31%.", "The integral of the spin density's size, which is 0.49 μB per atom, changes by −2.78% when squeezed and by +2.86% when stretched, so d ln m/d ln V is 1.41.", "The remaining notes are on the crystal's structure and ground state.", "Against the structure on which the magnetic orders were first compared, the lowest one's relaxation strains the crystal by up to 1.8%."]}, "run_times": {"this_property": ["r²SCAN relaxation in a fixed cell, 5 runs (18 atoms, 648 k-points, spin-polarised): from 26 s (2 steps) to 61 s (3 steps) on 16 vCPUs, summing to 4.0 min."]}}